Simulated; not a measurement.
{"formula": "Cu2ZnAlS4", "space_group": "I-42m", "property": "orbital make-up of the electronic states", "method": {"name": "r²SCAN, with Löwdin's projections of the states", "program": "our DFT code", "known_error": "In our tests on 61 crystals, our DFT code and VASP agreed within 0.05 eV on a centre and 1 point on a share nine times in ten, but another choice of orbitals often changes a share by 10 to 60% of itself, and typically moves a centre by 0.1 eV, or by 0.3 for an early metal's d and 0.7 for a metal's p."}, "notes": ["Our DFT code projects the states on free atoms' orbitals, made orthogonal by Löwdin's method, and our own script averages over energy, so counts and shares are approximate.", "A shell's centre is the mean energy of the middle 80% of its filled states, over all its element's atoms, and its marks are the means around their 10% and 90% points. Its count includes its share of the bonds, so a formally empty shell has one too.", "In our tests against measurement (in arXiv:1505.05245 and arXiv:2007.11150), r²SCAN put the d states of Zn and Cd 1.6 to 3.2 eV too high.", "Energies are from the Fermi level, and states are counted down to −12 eV, or −17 for Zn 3d, Al 3p and S 3p. A shell may have gaps between its marks, so its centre is a mean and needn't be a level. Weight in a distant band can pull a mark far out, and the centre too.", "Densities of states are of both spins, and are converged to about 5%, except beside narrow peaks and in dips. Those at the Fermi level are averaged over about 0.1 eV, so beside a steep edge they take in its tail.", "The rest of the states lies in shells that aren't named, such as most elements' outer s, or in no orbital, as between the atoms. Most metals' empty p shells aren't projected on, so their neighbours' counts and shares take in part of that weight."], "caution": "The crystal's structure or ground state is in some doubt; see the notes after the results.", "structure": {"cell": {"a": 5.24, "c": 10.766}, "sites": [["Cu", "4d", 0, 0.5, 0.25], ["Zn", "2a", 0, 0, 0], ["Al", "2b", 0, 0, 0.5], ["S", "8i", 0.2449, 0.2449, 0.3741]], "relaxed_in": "r²SCAN", "starting_structure": "a calculated one from the Alexandria database"}, "values": {"filled_shells": {"Cu 3d": {"electrons_per_atom": 9.6, "centre_eV": -2.02, "lower_mark_eV": -3.8, "upper_mark_eV": -0.7}, "Zn 3d": {"electrons_per_atom": 10.0, "centre_eV": -6.81, "lower_mark_eV": -7.0, "upper_mark_eV": -5.8}, "Al 3p": {"electrons_per_atom": 1.6, "centre_eV": null, "lower_mark_eV": null, "upper_mark_eV": -1.9}, "S 3p": {"electrons_per_atom": 4.9, "centre_eV": -3.55, "lower_mark_eV": -5.9, "upper_mark_eV": -0.8}}, "states_at_the_fermi_level_per_eV_per_atom": 0.52, "mean_states_per_eV_per_atom_in_ranges_from_the_fermi_level": {"−1.5 to 0 eV": 0.9, "−0.3 to 0 eV": 0.68, "0 to 0.3 eV": 0.39, "0 to 1.5 eV": 0.084}, "shares_at_the_fermi_level_percent": {"S 3p": 51, "Cu 3d": 44, "Al 3p": 1, "Zn 3d": 1, "the rest": 4}, "states_at_the_fermi_level_per_eV_per_atom_of_its_element": {"Cu 3d": 0.92, "Zn 3d": 0.027, "Al 3p": 0.031, "S 3p": 0.53}}, "ground_state": {"method": "r²SCAN", "program": "our DFT code", "energy_above_hull_meV_per_atom": 17, "magnetic_order": "antiferromagnetic", "kind_of_order_is_decided_in_this_method": false}, "notes_on_the_results": {"notes": ["Part of Al 3p lies far down, among the s bands, which pull its lower mark down to −13.5 eV, and can pull its centre too, which comes out at −7.33 eV, so neither is given as a value.", "Within 1.5 eV of the Fermi level the density of states, per eV and atom and averaged over about 0.1 eV, is highest (1.25) at the lower end of that range. Within 1.5 eV of the Fermi level it is lowest (0.000) at the upper end of that range.", "The remaining notes are on the crystal's structure and ground state.", "The magnetic order is undecided, since the lowest states are too close to rank with confidence. Only some starts reach its moments, and DFT often gives such a metal moments that the real one lacks, so this one's may not be real."]}, "run_times": {"this_property": ["Our DFT code, r²SCAN single point with density of states (16 atoms, 196 k-points, 1,014-point k-mesh for the density of states, spin-polarised): 53 s on 16 vCPUs (AMD EPYC)."]}}